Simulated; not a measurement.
{"formula": "Y2Rh2Pd", "space_group": "P4/mbm", "property": "orbital make-up of the electronic states", "method": {"name": "r²SCAN, with Löwdin's projections of the states", "program": "our DFT code", "known_error": "In our tests on 61 crystals, our DFT code and VASP agreed within 0.05 eV on a centre and 1 point on a share nine times in ten, but another choice of orbitals often changes a share by 10 to 60% of itself, and typically moves a centre by 0.1 eV, or by 0.3 for an early metal's d and 0.7 for a metal's p."}, "notes": ["Our DFT code projects the states on free atoms' orbitals, made orthogonal by Löwdin's method, and our own script averages over energy, so counts and shares are approximate.", "A shell's centre is the mean energy of the middle 80% of its filled states, over all its element's atoms, and its marks are the means around their 10% and 90% points. Its count includes its share of the bonds, so a formally empty shell has one too.", "Energies are from the Fermi level, and states are counted down to −12 eV, or −17 for Y 4d. A shell may have gaps between its marks, so its centre is a mean and needn't be a level. Weight in a distant band can pull a mark far out, and the centre too.", "Densities of states are of both spins, and are converged to about 5%, except beside narrow peaks and in dips. Those at the Fermi level are averaged over about 0.1 eV, so beside a steep edge they take in its tail.", "The rest of the states lies in shells that aren't named, such as most elements' outer s, or in no orbital, as between the atoms. Most metals' empty p shells aren't projected on, so their neighbours' counts and shares take in part of that weight.", "The d shell of Y is wide enough to take in part of the neighbours' states, so its weight in the filled states and at the Fermi level can be too high."], "values": {"filled_shells": {"Y 4d": {"electrons_per_atom": 1.9, "centre_eV": -2.54, "lower_mark_eV": -3.9, "upper_mark_eV": -0.7}, "Rh 4d": {"electrons_per_atom": 8.5, "centre_eV": -2.3, "lower_mark_eV": -3.7, "upper_mark_eV": -0.9}, "Pd 4d": {"electrons_per_atom": 9.3, "centre_eV": -2.63, "lower_mark_eV": -3.7, "upper_mark_eV": -1.2}}, "states_at_the_fermi_level_per_eV_per_atom": 0.35, "mean_states_per_eV_per_atom_in_ranges_from_the_fermi_level": {"−1.5 to 0 eV": 1.12, "−0.3 to 0 eV": 0.46, "0 to 0.3 eV": 0.27, "0 to 1.5 eV": 0.59}, "shares_at_the_fermi_level_percent": {"Rh 4d": 43, "Y 4d": 25, "Pd 4d": 14, "the rest": 17}, "states_at_the_fermi_level_per_eV_per_atom_of_its_element": {"Y 4d": 0.22, "Rh 4d": 0.37, "Pd 4d": 0.25}}, "structure": {"cell": {"a": 7.157, "c": 3.832}, "sites": [["Y", "4g", 0.177, 0.677, 0], ["Rh", "4h", 0.3694, 0.8694, 0.5], ["Pd", "2b", 0, 0, 0.5]], "relaxed_in": "r²SCAN", "starting_structure": "a calculated one from the Alexandria database"}, "ground_state": {"method": "r²SCAN", "program": "our DFT code", "energy_above_hull_meV_per_atom": 74, "magnetic_order": "none"}, "notes_on_the_results": {"notes": ["Within 1.5 eV of the Fermi level the density of states, per eV and atom and averaged over about 0.1 eV, is highest (2.80) at −1.35 eV. It stays above half of that from −1.98 to −1.12 eV, which reaches beyond those 1.5 eV. Within 1.5 eV of the Fermi level it is lowest (0.25) at +0.20 eV."]}, "run_times": {"this_property": ["Our DFT code, r²SCAN single point with density of states (10 atoms, 225 k-points, 1,377-point k-mesh for the density of states): 11 s on 16 vCPUs (AMD EPYC)."]}}